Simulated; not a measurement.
{"formula": "Ag2Se", "space_group": "P4/nmm", "property": "refractive index and optical absorption", "method": {"name": "r²SCAN+rVV10 by independent particles, moved to HSE06's gap, without excitons, local fields, phonons or spin–orbit coupling", "program": "dft", "known_error": "In our tests on 54 crystals with direct gaps over 1.2 eV, it missed the refractive index measured below the gap by 3% on average, while Abbe numbers were about a quarter too high, and absorption near the edge was often only half the measured."}, "notes": ["The onsets share the error of HSE06's gap. In our tests on 80 compounds of Cu or Ag, HSE06 missed the measured gap by 0.35 eV on average, and was usually too narrow.", "Coordinates of k are in the reciprocal axes of the conventional cell.", "The remaining notes are on the crystal's structure and ground state.", "r²SCAN+rVV10 puts Cu's and Ag's filled d levels too high, so such a compound's gap is typically 0.6 to 1.1 eV too narrow, and can close."], "caution": "Some of these results are doubtful; see the notes after them.", "values": {"refractive_index_at_long_wavelengths": 2.99, "electronic_permittivity": 8.97, "refractive_index_at_589_nm": 3.92, "refractive_index_at_589_nm_by_polarisation": {"across c": 4.15, "along c": 3.41}, "birefringence_at_long_wavelengths": 0.08, "birefringence_at_589_nm": 0.741, "abbe_number": null, "onset_of_direct_absorption_at_1_per_μm_eV": 2.14, "onset_above_band_gap_eV": 1.24, "onset_of_direct_absorption_at_10_per_μm_eV": 2.2, "direct_absorption_at_589_nm_per_μm": 0.044, "efficiency_of_an_ideal_solar_cell_0.5_μm_thick_by_direct_absorption_percent": 6.2}, "structure": {"origin_choice": 2, "cell": {"a": 5.79, "c": 4.157}, "sites": [["Ag", "4d", 0, 0, 0], ["Se", "2c", 0.25, 0.25, 0.3687]], "relaxed_in": "r²SCAN+rVV10", "starting_structure": "a guess, made by putting other elements into another crystal's structure, and relaxing or resizing it with learned potentials"}, "ground_state": {"method": "r²SCAN+rVV10", "program": "dft", "energy_above_hull_meV_per_atom": 50, "magnetic_order": "none"}, "notes_on_the_results": {"notes": ["Every transition is moved up by 0.41 eV, which makes the least direct gap 2.10 eV, as in HSE06. The band gap in HSE06 is 0.90 eV, and without phonons nothing is absorbed between the two.", "The transition across r²SCAN+rVV10's least direct gap, at a point near k = (0, 0, 0.08), is forbidden or nearly so: its Kane energy 2|p|²/m is under 0.01 eV. The first transition at that point whose mean Kane energy is 1 eV or more lies 0.10 eV higher. But absorption is strong just above that gap, so the transition across the least direct gap doesn't describe the edge.", "Some polarisation reaches 1 per μm at 2.14 eV, and at 2.61 eV all of them do, a spread of 0.47 eV. By axis, it is first reached at 2.14 eV across c and 2.61 eV along c.", "Up to 9 eV, the mean ε₂, smoothed by 0.1 eV, has peaks of 14 at 3.5 eV, 8.0 at 5.1 eV and 4.8 at 7.0 eV.", "Light of 589 nm lies above the direct gap, so the index there is the real part of a complex one, which we haven't tested and which can change fast with the wavelength. The mean index rises by 0.0159 from 656 to 486 nm, for an Abbe number of 185.3, which doesn't count, since the crystal absorbs at or near those wavelengths.", "Sunlight (AM1.5G) offers 52.1 mA/cm² above the band gap of 0.90 eV, of which a film 500 nm thick on a mirror, with no reflection at its front, absorbs 11.8 by direct transitions. With only the radiative loss of a perfect absorber with that gap, a film's efficiency would be 6.2%. With so indirect a gap a real film also absorbs with a phonon's help, as silicon does, and could be far more efficient.", "The remaining notes are on the crystal's structure and ground state.", "The crystal's relaxation began in space group P2_1/m with 6 atoms in the primitive cell, and ended within 0.03 Å of the higher symmetry of space group P4/nmm.", "The crystal lies 50 meV per atom above another structure of this formula, a measured one (COD 2230972) in space group P2_12_12_1."]}, "run_times": {"this_property": ["HSE06 single point with band energies (6 atoms, 112 k-points, bands at 6 k-points): 21 s on 16 vCPUs (AMD EPYC).", "HSE06 single point (6 atoms, 112 k-points): 13 s on 16 vCPUs (AMD EPYC).", "r²SCAN+rVV10 single point with independent-particle optics, 2 runs (6 atoms, 216 k-points): 22 s (1 k-point for the optics, 11 empty bands) and 7.8 min (27 empty bands, k·p interpolation between the k-points) on 4 vCPUs (AMD EPYC).", "Together these used 42 vCPU-minutes."]}}